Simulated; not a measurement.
{"formula": "Sr2IrPdN", "space_group": "P4/mmm", "property": "electric field gradients and quadrupole couplings", "method": {"name": "r²SCAN", "program": "dft", "known_error": "These runs use's own PAW data, which differ from the ground state's."}, "notes": ["The gradients are for atoms at rest. Vzz is the tensor's principal value of largest size. A coupling is the size of eQVzz/h, for the isotope's tabulated quadrupole moment Q (Stone, IAEA, INDC(NDS)-0833, 2021).", "Spin–orbit coupling is left out, which can move the gradients at and beside Ir. In our tests it moved some heavy elements' by next to nothing, and Bi's in Bi₂Se₃ by over half."], "caution": "Some of these results are doubtful; see the notes after them.", "values": {"sites": {"Sr": {"Vzz_1e21_V_per_m2": -7.59, "asymmetry": 0.01, "isotope": "87Sr", "quadrupole_coupling_size_MHz": 55.9, "highest_NQR_line_MHz": 9.32}, "Ir": {"Vzz_1e21_V_per_m2": -63.1, "asymmetry": 0.0, "Vzz_axis": "along c (towards a neighbouring N)", "isotope": "191Ir", "quadrupole_coupling_size_MHz": 1246, "highest_NQR_line_MHz": 623}, "Pd": {"Vzz_1e21_V_per_m2": null}, "N": {"Vzz_1e21_V_per_m2": -4.62, "asymmetry": 0.0, "isotope": "14N", "quadrupole_coupling_size_MHz": 2.28, "highest_NQR_line_MHz": 1.71}}}, "structure": {"cell": {"a": 5.401, "c": 3.729}, "sites": [["Sr", "2e", 0, 0.5, 0.5], ["Ir", "1a", 0, 0, 0], ["Pd", "1c", 0.5, 0.5, 0], ["N", "1b", 0, 0, 0.5]], "relaxed_in": "r²SCAN", "starting_structure": "a calculated one from the Alexandria database"}, "ground_state": {"method": "r²SCAN", "program": "dft", "energy_above_hull_meV_per_atom": 30, "magnetic_order": "none"}, "notes_on_the_results": {"notes": ["In 10²¹ V/m², Vzz comes out as −1.11 (asymmetry 0.00) at Pd. That isn't given as a value, since it's what is left of large parts that cancel, on which our codes have disagreed.", "By Löwdin's projections in the DFT code, Ir's d orbitals hold 7.73 electrons, and dxy + dx²−y² − (dxz + dyz)/2 − dz² is +0.95, with z along the axis of Vzz. These counts move charge from anions to cations, so they compare only between sites with like neighbours, and to about 0.03 electron. A positive imbalance makes Vzz more positive, but uneven p orbitals, which aren't counted, often outweigh it.", "The gradient at Ir is less sure than the known error says.", "At Sr and N, a coarser mesh of k-points may change the gradient by up to a quarter, or by 0.04 × 10²¹ V/m² where it is small."]}, "run_times": {"this_property": ["r²SCAN single point with electric field gradients (5 atoms, 3,564 k-points): 46 s on 4 vCPUs (Intel Xeon).", "r²SCAN single point with electric field gradients on a coarser k-mesh as a check (5 atoms, 1,764 k-points): 44 s on 4 vCPUs (Intel Xeon).", "r²SCAN single point (5 atoms, 784 k-points): 13 s on 4 vCPUs (AMD EPYC).", "Together these used 6.9 vCPU-minutes."]}}